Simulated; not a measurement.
{"material": "amorphous SiO₂/largely crystalline HfO₂ with an oxide layer of 50% Ba and 50% Sc", "family": "dipole layers between amorphous silica and largely crystalline hafnia", "design": {"dopant": "Sc", "codopant": "Ba", "share": 50}, "added_cations_1e14_per_cm2": {"Ba": 3.63, "Sc": 3.63}, "method": "Learned potentials made this structure. NEP89 quenched the two films, and PET-MAD relaxed them, and then, with every mass set to 25 u, melted the middle of the stack at 5000 K, held it at 3200 K for 4.5 ps, cooled it to 1400 K in 9 ps and then to 100 K, and relaxed it. r²SCAN at 500 eV (PAW, Γ point, dipole correction) then relaxed it for up to 12 steps, towards 0.12 eV/Å. Atoms tagged 0 stayed where the potentials put them, and those tagged 2 moved as one body. The undoped stacks' and crystalline oxides' values were calculated beforehand in the DFT code, with the same PAW files. A threshold shift is the vacuum step of a blank, which is the same stack with a layer of HfO₂, less this stack's.", "check_against_measurements": "This method missed its check: for six elements, differences between mean shifts were 0.32 V off, where 0.25 was allowed and predicting no change gives 0.44. That supports a large change's direction, and not its size. The other quantities are unchecked. No measured shift was compared for Ba. Measured with Sc alone, in other stacks: −0.05 V for a whole film of its oxide, with fixed charge taken out (Adachi et al., ECS Transactions 11(4), 157, 2007).", "limits": "There is no silicon channel, gate metal or fixed charge, and the layer was put at the interface by hand. The potentials have no explicit long-range electrostatics. PET-MAD's energies favour large dipoles more than r²SCAN's do, so it probably exaggerates differences between layers. The slab's free faces can set its gap. The melt's height is fixed by an assumed volume for each oxide, which the added thickness mostly repeats.", "note": "This is one small glass. Its step scatters from glass to glass by 0.6 to 1.2 V, depending on the layer, so only the mean of many is a prediction. A state's shares are as the DFT code divides it among the atoms, and another division would give other shares.", "zero_of_the_shifts": "The blank only adds HfO₂ to HfO₂, which should shift nothing, yet its vacuum step lies 0.26 ± 0.05 V from that of the stack with no layer, for an unknown cause. So the zero of these shifts is unsure by about that much, and those from the blank were mostly more negative than the measured ones.", "threshold_shift_of_all_cells_V": {"mean": -0.88, "standard_error": 0.081, "cells": 128, "mean_from_the_stack_with_no_layer": -0.615}, "r2SCAN": {"vacuum_step_hafnia_less_silica_eV": -1.734, "slab_gap_eV": 3.663, "highest_filled_state_shares": {"O": 0.94, "Si": 0.04, "Hf": 0.0, "Sc": 0.0, "Ba": 0.01}, "lowest_empty_state_shares": {"O": 0.37, "Si": 0.0, "Hf": 0.58, "Sc": 0.05, "Ba": 0.0}, "threshold_shift_V": -0.123, "largest_force_left_eV_per_angstrom": 0.095, "dopants": {"Ba": {"effective_coordination_number": 5.6, "oxygen_bond_angstrom": 2.723, "share_of_its_oxygens_on_Si": 0.32, "share_of_its_oxygens_on_Hf": 0.63}, "Sc": {"effective_coordination_number": 5.39, "oxygen_bond_angstrom": 2.084, "share_of_its_oxygens_on_Si": 0.18, "share_of_its_oxygens_on_Hf": 0.82}}, "Si_O_Si_bridges": 46, "oxygens_on_one_Si": 5, "O_O_bonds": 0}, "structure_from_the_learned_potentials": {"cell_angstrom": [10.5, 10.5, 29.0], "elements": "O O Si O Si O O O O O Si Si O O O O O O O Si O O Si O O O O O Si O O O O Si O Si O Si O O Si O O O Si O O O Si O Si Si Si Si Si O O O O O O O O O Si Si Si Si O Si O Si Hf O O O Hf Hf O O O O O O Hf Hf O O O O O O O O O O O O O O O Hf Hf O O Hf Hf O O Hf Hf O O O Hf O O Hf Hf Hf O Hf O O O O O Hf O O Hf Hf O Hf O O O O Hf Hf O O Hf Hf O O O Sc Ba O O O Ba Ba Sc O Sc O O Ba O Sc", "tags": "000100110111100000111011001101010000010101100100101111111100111110000000112212212121222121111221222222112111122221221122112121122211211112121112111111111111111111", "positions_angstrom": [[3.497, 2.172, 6.198], [4.709, 10.22, 8.525], [0.591, 2.062, 8.56], [7.476, 2.594, 9.125], [2.102, 1.363, 6.208], [1.678, 7.81, 5.1], [0.717, 1.976, 10.139], [3.576, 3.302, 11.542], [9.574, 1.588, 8.216], [8.637, 0.716, 10.606], [7.155, 4.073, 9.637], [9.688, 5.215, 11.417], [5.919, 4.056, 10.656], [1.025, 2.388, 5.543], [9.637, 4.157, 6.291], [4.038, 8.484, 5.752], [7.383, 0.137, 8.167], [5.687, 0.768, 6.358], [4.75, 7.582, 10.695], [4.462, 4.535, 11.076], [10.101, 6.457, 10.437], [10.448, 8.305, 8.833], [4.615, 1.013, 9.509], [8.439, 4.604, 10.482], [1.365, 6.654, 7.481], [8.922, 6.267, 7.912], [7.956, 7.862, 9.856], [2.31, 7.724, 9.769], [2.509, 8.99, 5.858], [6.773, 7.11, 12.233], [2.26, 10.498, 5.333], [3.176, 1.016, 10.302], [4.19, 7.248, 8.129], [8.236, 1.189, 9.035], [9.948, 6.637, 5.565], [6.011, 10.142, 7.499], [7.526, 5.428, 5.871], [3.75, 6.948, 9.624], [5.747, 3.474, 6.273], [5.896, 10.068, 13.806], [4.978, 2.168, 6.812], [9.454, 5.542, 12.954], [0.605, 4.304, 11.371], [4.911, 2.234, 8.456], [9.001, 5.64, 6.42], [4.647, 5.508, 12.348], [5.216, 6.1, 6.233], [1.629, 1.094, 7.757], [0.549, 2.717, 11.549], [0.963, 3.523, 7.92], [5.146, 7.039, 12.178], [9.302, 7.186, 9.222], [5.869, 0.346, 12.253], [3.238, 1.755, 11.766], [7.614, 8.315, 11.414], [3.669, 5.355, 9.908], [4.356, 7.856, 13.272], [9.573, 2.548, 12.205], [6.573, 4.87, 8.326], [2.074, 9.091, 7.411], [9.433, 0.406, 13.392], [5.666, 1.1, 10.709], [6.56, 9.538, 11.467], [1.707, 1.889, 12.425], [8.643, 1.191, 12.209], [6.244, 4.941, 6.719], [4.938, 7.596, 6.761], [1.471, 7.997, 8.406], [6.199, 8.6, 7.033], [1.042, 6.544, 5.882], [1.518, 5.007, 5.598], [0.704, 3.779, 6.318], [1.013, 6.228, 18.367], [9.832, 10.271, 18.035], [6.301, 6.54, 22.085], [9.801, 4.017, 21.895], [6.084, 1.254, 19.864], [8.051, 5.424, 22.377], [8.047, 9.303, 23.83], [5.831, 5.225, 17.836], [6.301, 4.015, 21.893], [2.892, 5.14, 18.049], [2.801, 6.539, 22.086], [7.512, 3.17, 18.733], [4.55, 5.425, 22.377], [1.049, 0.177, 22.362], [8.054, 6.864, 23.897], [7.998, 0.448, 20.234], [9.8, 1.296, 22.077], [2.647, 7.469, 18.97], [0.793, 6.925, 16.553], [7.911, 4.987, 15.601], [1.175, 10.3, 20.155], [4.548, 9.304, 23.834], [4.551, 6.864, 23.9], [2.465, 2.366, 18.669], [6.298, 9.268, 21.881], [4.549, 4.051, 23.846], [9.801, 6.542, 22.075], [4.548, 1.609, 23.891], [9.801, 9.27, 21.879], [6.301, 8.014, 23.467], [2.973, 9.317, 19.623], [4.994, 2.944, 19.713], [2.801, 9.265, 21.88], [9.663, 4.052, 19.685], [6.925, 3.774, 16.655], [10.494, 7.552, 19.401], [7.114, 1.414, 12.76], [1.05, 5.425, 22.376], [9.801, 8.012, 23.462], [1.051, 4.051, 23.848], [1.05, 1.608, 23.893], [0.608, 1.418, 16.318], [2.801, 8.014, 23.468], [2.8, 1.291, 22.075], [10.084, 4.823, 17.947], [6.517, 9.174, 17.516], [9.801, 2.758, 23.475], [6.3, 2.757, 23.473], [0.114, 9.072, 15.055], [1.67, 8.719, 16.267], [8.049, 4.05, 23.849], [8.079, 5.248, 20.275], [2.799, 4.015, 21.892], [4.505, 5.444, 20.225], [2.752, 9.681, 14.861], [4.549, 0.175, 22.361], [1.046, 6.863, 23.897], [6.3, 1.292, 22.079], [9.464, 9.154, 19.665], [3.012, 3.933, 19.671], [8.05, 1.608, 23.895], [4.306, 6.767, 17.796], [7.835, 8.489, 18.803], [3.382, 7.55, 16.213], [1.086, 4.854, 20.144], [1.049, 9.303, 23.833], [4.579, 8.854, 14.963], [8.05, 0.178, 22.362], [4.884, 8.508, 18.642], [6.55, 0.71, 18.073], [6.259, 4.587, 19.719], [2.8, 2.757, 23.471], [8.254, 2.167, 16.201], [5.638, 2.699, 15.658], [7.87, 9.977, 16.028], [6.592, 0.904, 15.227], [10.15, 4.117, 15.214], [5.143, 10.366, 16.222], [8.949, 8.504, 12.246], [5.911, 7.729, 16.233], [0.782, 9.167, 12.426], [8.316, 7.363, 14.592], [0.993, 1.039, 18.393], [4.499, 0.147, 20.23], [8.524, 1.343, 18.087], [4.259, 0.95, 12.724], [10.011, 2.208, 19.174], [3.264, 1.654, 16.048], [2.312, 9.966, 17.791], [9.705, 0.259, 15.436]]}, "structure_after_r2SCAN": {"cell_angstrom": [10.5, 10.5, 29.0], "elements": "O O Si O Si O O O O O Si Si O O O O O O O Si O O Si O O O O O Si O O O O Si O Si O Si O O Si O O O Si O O O Si O Si Si Si Si Si O O O O O O O O O Si Si Si Si O Si O Si Hf O O O Hf Hf O O O O O O Hf Hf O O O O O O O O O O O O O O O Hf Hf O O Hf Hf O O Hf Hf O O O Hf O O Hf Hf Hf O Hf O O O O O Hf O O Hf Hf O Hf O O O O Hf Hf O O Hf Hf O O O Sc Ba O O O Ba Ba Sc O Sc O O Ba O Sc", "tags": "000100110111100000111011001101010000010101100100101111111100111110000000112212212121222121111221222222112111122221221122112121122211211112121112111111111111111111", "positions_angstrom": [[3.497, 2.172, 6.198], [4.709, 10.22, 8.525], [0.591, 2.062, 8.56], [7.464, 2.585, 9.13], [2.102, 1.363, 6.208], [1.678, 7.81, 5.1], [0.702, 1.976, 10.141], [3.569, 3.282, 11.575], [9.574, 1.588, 8.216], [8.628, 0.702, 10.578], [7.139, 4.064, 9.632], [9.679, 5.211, 11.374], [5.905, 4.048, 10.654], [1.025, 2.388, 5.543], [9.637, 4.157, 6.291], [4.038, 8.484, 5.752], [7.383, 0.137, 8.167], [5.687, 0.768, 6.358], [4.856, 7.463, 10.552], [4.443, 4.514, 11.075], [10.146, 6.422, 10.39], [10.448, 8.305, 8.833], [4.583, 1.016, 9.484], [8.437, 4.599, 10.448], [1.365, 6.654, 7.481], [8.922, 6.267, 7.912], [7.949, 7.78, 9.856], [2.317, 7.696, 9.763], [2.509, 8.99, 5.858], [6.692, 7.164, 12.276], [2.26, 10.498, 5.333], [3.14, 1.03, 10.262], [4.19, 7.248, 8.129], [8.236, 1.189, 9.035], [9.948, 6.637, 5.565], [6.011, 10.142, 7.499], [7.526, 5.428, 5.871], [3.733, 6.883, 9.588], [5.747, 3.474, 6.273], [5.83, 9.911, 13.616], [4.978, 2.168, 6.812], [9.403, 5.568, 12.887], [0.582, 4.28, 11.392], [4.911, 2.234, 8.456], [9.001, 5.64, 6.42], [4.624, 5.5, 12.339], [5.216, 6.1, 6.233], [1.629, 1.094, 7.757], [0.509, 2.694, 11.554], [0.963, 3.523, 7.92], [5.086, 7.033, 12.089], [9.314, 7.173, 9.215], [5.842, 0.269, 12.144], [3.208, 1.736, 11.736], [7.584, 8.284, 11.389], [3.62, 5.295, 9.896], [4.091, 7.91, 12.949], [9.521, 2.532, 12.192], [6.573, 4.87, 8.326], [2.074, 9.091, 7.411], [9.398, 0.35, 13.304], [5.621, 1.114, 10.687], [6.565, 9.532, 11.288], [1.683, 1.876, 12.423], [8.605, 1.154, 12.168], [6.244, 4.941, 6.719], [4.938, 7.596, 6.761], [1.471, 7.997, 8.406], [6.199, 8.6, 7.033], [1.042, 6.544, 5.882], [1.518, 5.007, 5.598], [0.704, 3.779, 6.318], [0.671, 6.209, 17.958], [9.574, 10.368, 17.662], [5.958, 6.623, 21.696], [9.458, 4.1, 21.506], [5.734, 1.4, 19.5], [7.708, 5.508, 21.988], [7.703, 9.387, 23.441], [5.522, 5.214, 17.452], [5.958, 4.099, 21.504], [2.566, 5.214, 17.707], [2.457, 6.622, 21.697], [7.148, 3.174, 18.499], [4.207, 5.509, 21.988], [0.706, 0.26, 21.973], [7.71, 6.948, 23.508], [7.667, 0.563, 19.867], [9.456, 1.38, 21.688], [2.201, 7.681, 18.238], [0.513, 6.801, 16.115], [7.626, 4.919, 15.252], [0.834, 10.344, 19.77], [4.205, 9.388, 23.445], [4.207, 6.947, 23.511], [2.172, 2.474, 18.299], [5.954, 9.351, 21.492], [4.205, 4.134, 23.457], [9.457, 6.625, 21.686], [4.205, 1.692, 23.502], [9.458, 9.354, 21.49], [5.958, 8.098, 23.078], [2.677, 9.4, 19.214], [4.613, 3.066, 19.394], [2.457, 9.349, 21.491], [9.303, 4.105, 19.335], [6.643, 3.748, 16.313], [10.2, 7.6, 18.98], [7.065, 1.343, 12.721], [0.706, 5.508, 21.986], [9.458, 8.096, 23.073], [0.708, 4.134, 23.458], [0.706, 1.692, 23.504], [0.375, 1.582, 16.001], [2.457, 8.097, 23.078], [2.456, 1.375, 21.686], [9.687, 4.862, 17.591], [6.207, 9.21, 17.279], [9.457, 2.841, 23.086], [5.957, 2.841, 23.084], [-0.065, 9.088, 15.031], [1.522, 8.61, 16.101], [7.706, 4.134, 23.46], [7.737, 5.349, 19.897], [2.455, 4.098, 21.502], [4.175, 5.585, 19.824], [2.512, 9.577, 14.61], [4.205, 0.259, 21.972], [0.702, 6.947, 23.508], [5.956, 1.375, 21.69], [9.263, 9.222, 19.308], [2.686, 4.008, 19.312], [7.706, 1.692, 23.506], [4.04, 6.763, 17.438], [7.578, 8.59, 18.533], [3.165, 7.397, 15.78], [0.734, 4.926, 19.769], [0.706, 9.387, 23.444], [4.374, 8.794, 14.696], [7.707, 0.262, 21.972], [4.549, 8.489, 18.385], [6.174, 0.76, 17.751], [5.924, 4.68, 19.348], [2.457, 2.841, 23.082], [7.974, 2.137, 15.983], [5.375, 2.668, 15.324], [7.595, 9.961, 15.864], [6.367, 0.879, 15.006], [9.944, 4.042, 14.96], [4.847, 10.336, 15.917], [8.907, 8.462, 12.23], [5.642, 7.711, 16.038], [0.779, 9.069, 12.431], [8.268, 7.36, 14.585], [0.722, 1.17, 18.0], [4.155, 0.254, 19.839], [8.188, 1.352, 17.882], [4.21, 0.9, 12.688], [9.714, 2.279, 18.841], [2.978, 1.612, 15.514], [2.102, 10.15, 17.429], [9.496, 0.253, 15.358]]}, "run_times": ["melt and quench of 2 cells with the learned potential PET-MAD, 64 runs (162 atoms): 1,989 to 7,762 s each on 4 vCPUs (AMD EPYC, Intel Xeon).", "r²SCAN relaxation, 128 runs (162 atoms): 109 to 644 s each on 16 vCPUs (AMD EPYC, Intel Xeon).", "HSE06 single point, 4 runs (162 atoms): 524 to 730 s each on 16 vCPUs (AMD EPYC)."]}